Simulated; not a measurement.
{"formula": "Hf2TiTaN", "space_group": "P4/mmm", "property": "Bader charges", "method": {"name": "r²SCAN, with Bader's analysis of the density", "program": "our DFT code", "known_error": "In our tests on over 100 crystals, our DFT code's and VASP's mean charges of an element differed by 0.01 e in the median, and by about 0.3 e at most, in perchlorates, where our DFT code's match a calculation with all the electrons."}, "notes": ["A Bader charge is not an oxidation state: in a salt it's usually smaller, and in an alloy it also counts how the atoms share the space.", "Our own script averages the atoms' charges, and gives any maximum of the density on a bond between two like atoms of a non-metal or metalloid to those atoms.", "Electrons between the atoms, as in an electride, count as an atom's unless the density has a maximum there.", "The values leave out spin–orbit coupling."], "structure": {"cell": {"a": 4.478, "c": 4.103}, "sites": [["Hf", "2e", 0, 0.5, 0.5], ["Ti", "1a", 0, 0, 0], ["Ta", "1c", 0.5, 0.5, 0], ["N", "1b", 0, 0, 0.5]], "relaxed_in": "r²SCAN", "starting_structure": "a calculated one from the Alexandria database"}, "values": {"mean_charges_e": {"Hf": 1.11, "Ti": 1.15, "Ta": -1.38, "N": -2.0}, "mean_basin_volumes_Å3": {"Hf": 15.7, "Ti": 11.7, "Ta": 27.7, "N": 11.4}}, "ground_state": {"method": "r²SCAN", "program": "our DFT code", "energy_above_hull_meV_per_atom": 99, "magnetic_order": "none"}, "run_times": {"this_property": ["Our DFT code, r²SCAN single point with Bader charges (5 atoms, 1,024 k-points): 22 s on 4 vCPUs (Intel Xeon)."]}}